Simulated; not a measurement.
{"formula": "K3TaSe2S2", "space_group": "Fmm2", "property": "refractive index and optical absorption", "method": {"name": "r²SCAN+rVV10 by independent particles, moved to HSE06's gap, without excitons, local fields, phonons or spin–orbit coupling", "program": "dft", "known_error": "In our tests on 54 crystals with direct gaps over 1.2 eV, it missed the refractive index measured below the gap by 3% on average, while Abbe numbers were about a quarter too high, and absorption near the edge was often only half the measured."}, "notes": ["The onsets share the error of HSE06's gap. In our tests on 150 semiconductors to which it gave 1 to 4 eV, HSE06 missed the measured gap by 0.3 eV on average, and was up to about 1 eV too narrow in ionic ones.", "Coordinates of k are in the reciprocal axes of the conventional cell.", "The remaining notes are on the crystal's structure and ground state.", "The gap in r²SCAN+rVV10 is typically 20 to 30% too narrow, by our tests."], "values": {"refractive_index_at_long_wavelengths": 2.08, "electronic_permittivity": 4.35, "refractive_index_at_589_nm": 2.21, "refractive_index_at_589_nm_by_polarisation": {"along a": 2.19, "along b": 2.24, "along c": 2.19}, "birefringence_at_long_wavelengths": 0.037, "birefringence_at_589_nm": 0.054, "abbe_number": 11, "onset_of_direct_absorption_at_1_per_μm_eV": 3.17, "onset_above_band_gap_eV": 0.03, "onset_of_direct_absorption_at_10_per_μm_eV": 3.51, "direct_absorption_at_589_nm_per_μm": 0, "efficiency_of_an_ideal_solar_cell_0.5_μm_thick_by_direct_absorption_percent": 2.9}, "structure": {"cell": {"a": 10.091, "b": 11.909, "c": 8.018}, "sites": [["K", "4a", 0, 0, 0], ["K", "8b", 0.25, 0.25, 0.0916], ["Ta", "4a", 0, 0, 0.5047], ["Se", "8c", 0, 0.1721, 0.3414], ["S", "8d", 0.1798, 0, 0.6721]], "relaxed_in": "r²SCAN+rVV10", "starting_structure": "a calculated one, made by putting other elements into a structure from the Materials Project or the Crystallography Open Database and relaxing it with the learned potential PET-OMat"}, "ground_state": {"method": "r²SCAN+rVV10", "program": "dft", "energy_above_hull_meV_per_atom": 8, "magnetic_order": "none"}, "notes_on_the_results": {"notes": ["Every transition is moved up by 0.57 eV, which makes the least direct gap 3.14 eV, as in HSE06. That is also its band gap.", "The transition across r²SCAN+rVV10's least direct gap, at the zone-boundary point k = (0, 0, 1), is weak: its Kane energy 2|p|²/m is 0.92 eV, as a mean over polarisations (0.00 along a, 2.8 along b and 0.00 along c). The first transition at that point whose mean Kane energy is 1 eV or more lies 0.29 eV higher.", "Some polarisation reaches 1 per μm at 3.14 eV, and at 3.39 eV all of them do, a spread of 0.26 eV. By axis, it is first reached at 3.27 eV along a, 3.14 eV along b and 3.39 eV along c.", "Up to 10 eV, the mean ε₂, smoothed by 0.1 eV, has 6 peaks, of which the lowest in energy and the most prominent are 4.7 at 4.1 eV, 5.8 at 5.0 eV, 5.4 at 5.7 eV and 5.1 at 7.2 eV.", "Sunlight (AM1.5G) offers 1.2 mA/cm² above the band gap of 3.14 eV, of which a film 500 nm thick on a mirror, with no reflection at its front, absorbs 1.1. With only the radiative loss of a perfect absorber with that gap, a film's efficiency would be 2.9%."]}, "run_times": {"this_property": ["HSE06 single point with band energies (8 atoms, 45 k-points, bands at 4 k-points): 22 s on 16 vCPUs (Intel Xeon).", "r²SCAN+rVV10 single point with independent-particle optics (8 atoms, 72 k-points, 36-point k-mesh for the optics, 90 bands, k·p interpolation between the k-points): 46 s on 4 vCPUs (Intel Xeon).", "r²SCAN+rVV10 single point with independent-particle optics (8 atoms, 72 k-points, 1 k-point for the optics, 24 empty bands): 37 s on 4 vCPUs (Intel Xeon).", "Together these used 11 vCPU-minutes."]}}